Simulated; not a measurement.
{"formula": "Ca2GeTe3", "space_group": "Immm", "property": "orbital make-up of the electronic states", "method": {"name": "r²SCAN+rVV10, with Löwdin's projections of the states", "program": "our DFT code", "known_error": "In our tests on 61 crystals, our DFT code and VASP agreed within 0.05 eV on a centre and 1 point on a share nine times in ten, but another choice of orbitals often changes a share by 10 to 60% of itself, and typically moves a centre by 0.1 eV, or by 0.3 for an early metal's d and 0.7 for a metal's p."}, "notes": ["Our DFT code projects the states on free atoms' orbitals, made orthogonal by Löwdin's method, and our own script averages over energy, so counts and shares are approximate.", "A shell's centre is the mean energy of the middle 80% of its filled states, over all its element's atoms, and its marks are the means around their 10% and 90% points. Its count includes its share of the bonds, so a formally empty shell has one too.", "Energies are from the valence-band top, and states are counted down to −17 eV. A shell may have gaps between its marks, so its centre is a mean and needn't be a level. Weight in a distant band can pull a mark far out, and the centre too.", "The shares of the highest filled and the lowest empty state are means over any states that are degenerate with them. Those within 0.3 eV can differ, since a flatter band nearby can outweigh that state.", "The rest of the states lies in shells that aren't named, such as most elements' outer s, or in no orbital, as between the atoms. Most metals' empty p shells aren't projected on, so their neighbours' counts and shares take in part of that weight.", "The empty d shell of Ca is projected on for the shares, and not for the counts.", "The d shell of Ca is wide enough to take in part of the neighbours' states, so its weight in the filled states can be too high.", "These states are calculated without spin–orbit coupling, which would split Te 5p.", "The remaining notes are on the crystal's structure and ground state.", "The gap in r²SCAN+rVV10 is typically 20 to 30% too narrow, by our tests."], "values": {"filled_shells": {"Ge 4s": {"electrons_per_atom": 1.9, "centre_eV": -6.7, "lower_mark_eV": -10.2, "upper_mark_eV": -0.6}, "Ge 4p": {"electrons_per_atom": 2.0, "centre_eV": null, "lower_mark_eV": null, "upper_mark_eV": -1.3}, "Te 5s": {"electrons_per_atom": 1.8, "centre_eV": -10.32, "lower_mark_eV": -11.0, "upper_mark_eV": -8.6}, "Te 5p": {"electrons_per_atom": 5.0, "centre_eV": -1.7, "lower_mark_eV": -3.4, "upper_mark_eV": -0.5}}, "shares_within_0.3_eV_of_the_valence_band_top_percent": {"Te 5p": 68, "Ge 4s": 16, "Ca 3d": 12, "Ge 4p": 3, "the rest": 2}, "shares_within_0.3_eV_of_the_conduction_band_bottom_percent": {"Ge 4p": 81, "Te 5p": 7, "Te 5s": 6, "Ca 3d": 2, "Ge 4s": 1, "the rest": 4}, "shares_of_the_highest_filled_state_percent": {"Te 5p": 72, "Ge 4s": 17, "Ca 3d": 10, "the rest": 1}, "shares_of_the_lowest_empty_state_percent": {"Ge 4p": 88, "Te 5s": 8, "Ca 3d": 1, "the rest": 3}}, "structure": {"cell": {"a": 4.404, "b": 6.221, "c": 13.285}, "sites": [["Ca", "4i", 0, 0, 0.3322], ["Ge", "2a", 0, 0, 0], ["Te", "2d", 0.5, 0, 0.5], ["Te", "4j", 0.5, 0, 0.1579]], "relaxed_in": "r²SCAN+rVV10", "starting_structure": "a calculated one from the Alexandria database"}, "ground_state": {"method": "r²SCAN+rVV10", "program": "our DFT code", "energy_above_hull_meV_per_atom": 71, "magnetic_order": "none"}, "notes_on_the_results": {"notes": ["Part of Ge 4p lies far down, among the s bands, which pull its lower mark down to −9.4 eV, and can pull its centre too, which comes out at −3.26 eV, so neither is given as a value."]}, "run_times": {"this_property": ["Our DFT code, r²SCAN+rVV10 single point with density of states, 2 runs (6 atoms, 6×6×6 k-mesh, 13×13×13 k-mesh for the density of states): 18 to 20 s each on 16 vCPUs (AMD EPYC).", "Of these, the runs added for the analysis of the shells (methods run: r²SCAN+rVV10) used 4.8 vCPU-minutes.", "Of these, the runs added for the analysis of the band edges (methods run: r²SCAN+rVV10) used 5.3 vCPU-minutes.", "A calculation may also rest on runs that weren't added for it."]}}